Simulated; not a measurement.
{"formula": "Ac4O2S3F2", "space_group": "P-3m1", "property": "relaxed structure and formation energy", "method": {"name": "r²SCAN", "program": "dft", "known_error": "On oxides and halides in our tests, it missed measured formation enthalpies by 0.07 eV per atom and volumes by 1% on average."}, "notes": ["A learned potential took the relaxation's first steps, and DFT finished it. No distortion of lower symmetry was looked for, except any that an order of spins or orbitals brings, so the crystal may be unstable against one.", "The values with spin–orbit coupling rest on a further run, with no atom moved. All the others leave it out.", "The hull is built from a list of measured and predicted phases of these elements, in the same method. Most of those were relaxed by a learned potential and then loosely by DFT, which in a few left the potential's cell as it was.", "A label such as Ac1 counts that element's sites, in the structure's order.", "The formation energy is relative to fcc Ac, O₂ molecules, orthorhombic S₈ and F₂ molecules.", "Our list of phases has no other structure of this formula, so none was compared.", "Actinium has no stable isotope, so this crystal is radioactive.", "The gap in r²SCAN is typically 20 to 30% too narrow, by our tests.", "With spin–orbit coupling a gap in r²SCAN is usually too narrow, so it needn't be nearer the real one than the gap without."], "structure": {"cell": {"a": 4.284, "c": 15.135}, "sites": [["Ac", "2d", "1/3", "2/3", 0.1329], ["Ac", "2d", "1/3", "2/3", 0.6034], ["O", "2d", "1/3", "2/3", 0.4403], ["S", "1a", 0, 0, 0], ["S", "2c", 0, 0, 0.266], ["F", "2d", "1/3", "2/3", 0.8665]], "relaxed_in": "r²SCAN", "before_relaxation": {"source": "a calculated one from the Alexandria database", "space_group": "P-3m1", "cell": {"a": 4.292, "c": 15.137}, "sites": [["Ac", "2d", "1/3", "2/3", 0.133], ["Ac", "2d", "1/3", "2/3", 0.6036], ["O", "2d", "1/3", "2/3", 0.44], ["S", "1a", 0, 0, 0], ["S", "2c", 0, 0, 0.2658], ["F", "2d", "1/3", "2/3", 0.867]]}}, "values": {"formation_energy_eV_per_atom": -3.456, "energy_above_hull_meV_per_atom": 11, "cohesive_energy_eV_per_atom": 6.22, "band_gap_eV": 3.31, "gap_is_direct": false, "least_direct_gap_eV": 3.33, "density_g_per_cm3": 7.42, "volume_Å3_per_atom": 21.86, "magnetic_order": "none", "formation_energy_with_spin_orbit_eV_per_atom": -3.451, "band_gap_with_spin_orbit_eV": 3.21, "least_direct_gap_with_spin_orbit_eV": 3.25, "dimensions_of_bonding": 3, "is_polar": false, "nearest_neighbours_Å": {"Ac–F": 2.47, "Ac–O": 2.47, "Ac–S": 3.17}, "neighbours": {"Ac1": "3 F at 2.47 Å and 6 S at 3.19 Å", "Ac2": "4 O (1 at 2.47 and 3 at 2.56 Å) and 3 S at 3.17 Å", "O": "4 Ac (1 at 2.47 and 3 at 2.56 Å)", "S1": "6 Ac at 3.19 Å", "S2": "6 Ac (3 at 3.17 and 3 at 3.19 Å)", "F": "3 Ac at 2.47 Å"}, "shortest_distances_of_other_pairs_Å": {"Ac–Ac": 3.99}, "lowest_mixture_of_other_formulas": [{"formula": "AcSF", "space_group": "P4/nmm", "share_of_atoms": 0.545, "formation_energy_eV_per_atom": -3.513, "structure_is_by_analogy": true}, {"formula": "Ac2O2S", "space_group": "P-3m1", "share_of_atoms": 0.455, "formation_energy_eV_per_atom": -3.413, "structure_is_by_analogy": true}], "energy_above_that_mixture_meV_per_atom": 11}, "notes_on_the_results": {"notes": ["Through its 6 S and 3 F, Ac1 shares faces with 6 Ac, edges with 6 Ac, and corners with 6 Ac. Through its 4 O and 3 S, Ac2 shares edges with 12 Ac, and corners with 3 Ac.", "No moments survive from a start with parallel spins.", "The band gap is indirect, from A to Γ. At their nearest, the two edges' k-points lie 0.21 Å⁻¹ apart. The least direct gap lies at Γ."]}, "run_times": {"relaxation_and_ground_state": ["The learned potential PET-MAD, first guess at the structure, which DFT may not use (11 atoms): 11 s on 4 vCPUs (Intel Xeon).", "r²SCAN single point, 3 runs (11 atoms): from 8 s (36 k-points) to 30 s (225 k-points) on 4 vCPUs (Intel Xeon), summing to 65 s.", "r²SCAN relaxation (11 atoms, 54 k-points, 6 steps): 40 s on 4 vCPUs (Intel Xeon).", "r²SCAN single point with band energies, 2 runs (11 atoms, 54 k-points): 13 s (bands at 7 k-points) and 30 s (bands at 50 k-points) on 4 vCPUs (Intel Xeon).", "r²SCAN+SOC single point with band energies (11 atoms, 36 k-points, bands at 6 k-points): 74 s on 4 vCPUs (Intel Xeon).", "r²SCAN+SOC single point with band energies (11 atoms, 36 k-points, with a search for the band edges over many further k-points): 2.0 min on 16 vCPUs (Intel Xeon).", "Together these used 48 vCPU-minutes."]}}